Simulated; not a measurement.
{"formula": "CdSiAs2", "space_group": "I-42d", "property": "relaxed structure and ground state", "method": {"name": "PBE", "program": "dft", "in_general": "The crystal is relaxed with density functional theory in a plane-wave PAW code, using PBE, a GGA functional, with spin. DFT starts from a learned potential's guess (PET-MAD or PET-OMat) where that lies near the starting structure, and from the starting structure too where the guess goes far. A few collinear magnetic orders are tried wherever a moment survives, and the relaxation keeps the starting symmetry unless such an order lowers it. All this is at 0 K, for perfectly ordered crystals, without zero-point energy, spin–orbit coupling, a Hubbard U or long-range dispersion forces."}, "values": {"volume_Å3_per_atom": 24.71, "density_g_per_cm3": 4.88, "formation_energy_eV_per_atom": -0.13, "band_gap_eV": 0.4, "least_direct_gap_eV": 0.4, "magnetic_order": "none"}, "structure": {"cell": {"a": 5.972, "c": 11.084}, "sites": [["Cd", "4a", 0, 0, 0], ["Si", "4b", 0, 0, 0.5], ["As", "8d", 0.2896, 0.25, 0.125]], "relaxed_in": "PBE", "starting_structure": "a calculated one from the Materials Project", "before_relaxation": {"space_group": "I-42d", "cell": {"a": 5.915, "c": 10.983}, "sites": [["Cd", "4a", 0, 0, 0], ["Si", "4b", 0, 0, 0.5], ["As", "8d", 0.2907, 0.25, 0.125]]}}, "notes_on_the_results": {"notes": ["Relaxed CdSiAs₂: space group I-42d, 8 atoms in the primitive cell, 24.71 Å³ per atom, 4.88 g/cm³", "Neighbours: Cd has 4 As at 2.67 Å [CdAs₄ tetrahedron, angles 106 to 118°]. Si has 4 As at 2.39 Å [SiAs₄ tetrahedron]. As has 2 Si at 2.39 Å (117° apart) and 2 Cd at 2.67 Å.", "Formation energy: −0.130 eV per atom, from hcp Cd (space group P6_3/mmc), Si (space group Fd-3m) and grey As (space group R-3m).", "Magnetism: no moments survive from a start with parallel spins.", "Band gap (PBE): 0.40 eV, direct, at Γ."]}, "run_times": {"this_calculation": ["PBE single point, 5 runs (8 atoms): from 7 s (75 k-points, light settings) to 21 s (256 k-points) on 4 vCPUs, summing to 55 s.", "PBE relaxation (8 atoms, 5×5×5 k-mesh, 5 steps): 16 s on 4 vCPUs (Intel Xeon).", "PBE single point with band energies, 3 runs (8 atoms, 147 k-points): from 9 s (bands at 3 k-points) to 16 s (bands at 70 k-points) on 4 vCPUs, summing to 34 s.", "Together these used 7.0 vCPU-minutes."]}}